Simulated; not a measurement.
{"formula": "(ClO2)RuF6", "space_group": "P2/c", "property": "orbital make-up of the electronic states", "method": {"name": "r²SCAN+rVV10, with Löwdin's projections of the states", "program": "our DFT code", "known_error": "In our tests on 61 crystals, our DFT code and VASP agreed within 0.05 eV on a centre and 1 point on a share nine times in ten, but another choice of orbitals often changes a share by 10 to 60% of itself, and typically moves a centre by 0.1 eV, or by 0.3 for an early metal's d and 0.7 for a metal's p."}, "notes": ["Our DFT code projects the states on free atoms' orbitals, made orthogonal by Löwdin's method, and our own script averages over energy, so counts and shares are approximate.", "A shell's centre is the mean energy of the middle 80% of its filled states, over all its element's atoms, and its marks are the means around their 10% and 90% points. Its count includes its share of the bonds, so a formally empty shell has one too.", "What a shell has below the lowest energy that is counted, as in the 2s bands of N, O and F, is left out, so its count can be short.", "Energies are from the valence-band top, and states are counted down to −12 eV. A shell may have gaps between its marks, so its centre is a mean and needn't be a level. Weight in a distant band can pull a mark far out, and the centre too.", "The shares of the highest filled and the lowest empty state are means over any states that are degenerate with them. Those within 0.3 eV can differ, since a flatter band nearby can outweigh that state.", "The rest of the states lies in shells that aren't named, such as most elements' outer s, or in no orbital, as between the atoms. Most metals' empty p shells aren't projected on, so their neighbours' counts and shares take in part of that weight.", "The remaining notes are on the crystal's structure and ground state.", "Without a U, the gap in r²SCAN+rVV10 of a compound with moments on an open d shell can be several times too narrow.", "r²SCAN+rVV10 can choose the wrong magnetic order, or give one to a crystal that really has none."], "caution": "The crystal's structure or ground state is in some doubt; see the notes after the results.", "structure": {"cell": {"a": 6.956, "b": 5.627, "c": 9.503, "beta": 133}, "sites": [["Ru", "2e", 0, -0.0072, 0.25], ["Cl", "2f", 0.5, 0.6398, 0.25], ["O", "4g", 0.3627, 0.491, 0.5777], ["F", "4g", 0.1386, 0.2551, 0.7051], ["F", "4g", 0.1461, 0.2204, 0.2078], ["F", "4g", 0.3029, 0.0106, 1.0108]], "relaxed_in": "r²SCAN+rVV10", "starting_structure": "a calculated one from the Materials Project"}, "values": {"filled_shells": {"Ru 4d": {"electrons_per_atom": 5.2, "centre_eV": -4.2, "lower_mark_eV": -6.0, "upper_mark_eV": -0.1}, "Cl 3p": {"electrons_per_atom": 2.4, "centre_eV": -7.82, "lower_mark_eV": -8.3, "upper_mark_eV": -4.7}, "O 2p": {"electrons_per_atom": 4.2, "centre_eV": -4.27, "lower_mark_eV": -7.8, "upper_mark_eV": -2.0}, "F 2p": {"electrons_per_atom": 5.5, "centre_eV": -2.96, "lower_mark_eV": -5.4, "upper_mark_eV": -1.4}}, "shares_within_0.3_eV_of_the_valence_band_top_percent": {"F 2p": 52, "Ru 4d": 44, "O 2p": 1, "the rest": 2}, "shares_within_0.3_eV_of_the_conduction_band_bottom_percent": {"O 2p": 46, "Cl 3p": 34, "F 2p": 9, "Ru 4d": 8, "the rest": 2}, "shares_of_the_highest_filled_state_percent": {"F 2p": 55, "Ru 4d": 43, "O 2p": 1, "the rest": 2}, "shares_of_the_lowest_empty_state_percent": {"O 2p": 46, "Cl 3p": 35, "Ru 4d": 9, "F 2p": 8, "the rest": 3}}, "ground_state": {"method": "r²SCAN+rVV10", "program": "our DFT code", "energy_above_hull_meV_per_atom": 0, "magnetic_order": "antiferromagnetic"}, "notes_on_the_results": {"notes": ["The remaining notes are on the crystal's structure and ground state.", "The ground state leaves out spin–orbit coupling, which is strong on Ru, and can change or remove the moments, and with them the order and any gap."]}, "run_times": {"this_property": ["Our DFT code, r²SCAN+rVV10 single point with density of states (40 atoms, 4×4×4 k-mesh, 8×8×8 k-mesh for the density of states, spin-polarised): 5.1 min on 16 vCPUs (AMD EPYC)."]}}